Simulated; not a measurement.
{"formula": "LaSc3(BO3)4", "space_group": "R32", "property": "relaxed structure and formation energy", "method": {"name": "r²SCAN", "program": "dft", "known_error": "On oxides and halides in our tests, it missed measured formation enthalpies by 0.07 eV per atom and volumes by 1% on average. Its competing phases and elements may have used any of our builds. Put on one zero, their energies agreed within 0.13 meV per atom in nine of ten, but about one magnetic run in fifty ended in another state."}, "notes": ["A learned potential took the relaxation's first steps, and DFT finished it. No distortion of lower symmetry was looked for, except any that an order of spins or orbitals brings, so the crystal may be unstable against one.", "The hull is built from a list of measured and predicted phases of these elements, in the same method. Most of those were relaxed by a learned potential and then loosely by DFT, which in a few left the potential's cell as it was.", "In our tests the cohesive energies of 22 transition metals missed by 0.4 eV per atom on average, and a compound carries its elements' errors in proportion.", "A label such as B1 counts that element's sites, in the structure's order.", "The gap in r²SCAN is typically 20 to 30% too narrow, by our tests."], "values": {"formation_energy_eV_per_atom": -3.296, "energy_above_hull_meV_per_atom": 0, "cohesive_energy_eV_per_atom": 7.04, "band_gap_eV": 4.89, "gap_is_direct": true, "least_direct_gap_eV": 4.89, "density_g_per_cm3": 3.8, "volume_Å3_per_atom": 11.13, "magnetic_order": "none", "dimensions_of_bonding": 3, "is_polar": false, "nearest_neighbours_Å": {"B–O": 1.37, "Sc–O": 2.06, "La–O": 2.48}, "neighbours": {"La": "6 O at 2.48 Å [distorted LaO₆ trigonal prism; 6 more O at 3.26 Å]", "Sc": "6 O (2 at 2.06, 2 at 2.12 and 2 at 2.14 Å) [ScO₆ octahedron, angles 77 to 100°]", "B1 and B2": "3 O at 1.37 to 1.38 Å", "O1 and O2": "1 B at 1.38 Å and 2 Sc at 2.12 to 2.14 Å", "O3": "1 B at 1.37 Å, 1 Sc at 2.06 Å (B–O–Sc 133°) and 1 La at 2.48 Å"}, "shortest_distances_of_other_pairs_Å": {"Sc–Sc": 3.33, "La–Sc": 3.92}, "lowest_mixture_of_other_formulas": [{"formula": "ScBO3", "space_group": "R-3c", "share_of_atoms": 0.75, "formation_energy_eV_per_atom": -3.273, "structure_is_from": "the Materials Project"}, {"formula": "LaBO3", "space_group": "Pnma", "share_of_atoms": 0.25, "formation_energy_eV_per_atom": -3.343, "structure_is_from": "the Materials Project"}], "energy_above_that_mixture_meV_per_atom": -6}, "measured": ["Measured on LaSc3(BO3)4 (phase not stated): density 3.8 g/cm³ (single crystal).", "Measured on LaSc3(BO3)4 (monoclinic, C2/c): density 3.8 g/cm³ (single crystal, undoped).", "Measured on LaSc3B4O12 (Cc): volume 11.10 Å³/atom (diffraction)."], "structure": {"cell": {"a": 9.836, "c": 7.971}, "sites": [["La", "3a", 0, 0, 0], ["Sc", "9d", 0.4513, 0, 0], ["B", "3b", 0, 0, 0.5], ["B", "9e", 0.5508, 0, 0.5], ["O", "9e", 0.1403, 0, 0.5], ["O", "9e", 0.4106, 0, 0.5], ["O", "18f", 0.0208, 0.8075, 0.1824]], "relaxed_in": "r²SCAN", "before_relaxation": {"source": "a calculated one from the Materials Project", "space_group": "R32", "cell": {"a": 9.833, "c": 7.933}, "sites": [["La", "3a", 0, 0, 0], ["Sc", "9d", 0.4513, 0, 0], ["B", "3b", 0, 0, 0.5], ["B", "9e", 0.5507, 0, 0.5], ["O", "9e", 0.1402, 0, 0.5], ["O", "9e", 0.4107, 0, 0.5], ["O", "18f", 0.0205, 0.8076, 0.1821]]}}, "notes_on_the_results": {"notes": ["Through its 6 O, La shares corners with 6 Sc and 6 B. Through its 6 O, Sc shares edges with 2 Sc, and corners with 2 La and 6 B. Through its 3 O, B1 shares corners with 6 Sc. Through its 3 O, B2 shares corners with 2 La and 4 Sc.", "The formation energy is relative to double hcp La, hcp Sc (ferromagnetic in r²SCAN, unlike the real metal; the moments lower that metal by about 40 meV per Sc atom), α-rhombohedral B and O₂ molecules.", "Another structure of this formula, one from the Materials Project in space group C2/c, is level with the crystal, and has nearly the same volume.", "The relaxed crystal is itself among the listed phases, one from the Materials Project, and the Materials Project or the COD lists a sample in its space group.", "No moments survive from a start with parallel spins.", "The band gap is direct, at Γ."]}, "run_times": {"relaxation_and_ground_state": ["r²SCAN single point, 2 runs (20 atoms): 11 s (54 k-points, spin-polarised) and 12 s (176 k-points) on 4 vCPUs (AMD EPYC).", "r²SCAN relaxation (20 atoms, 54 k-points, 5 steps): 10 s on 4 vCPUs (AMD EPYC).", "r²SCAN single point with band energies (20 atoms, 54 k-points, bands at 56 k-points): 11 s on 16 vCPUs (AMD EPYC).", "r²SCAN single point with band energies (20 atoms, 54 k-points, bands at 18 k-points): 12 s on 4 vCPUs (AMD EPYC).", "Together these used 5.9 vCPU-minutes."]}}